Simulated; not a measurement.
{"formula": "In2SbAs", "space_group": "I-42d", "property": "refractive index and optical absorption", "method": {"name": "r²SCAN with spin–orbit coupling, by independent particles, without excitons, local fields or phonons", "program": "dft"}, "notes": ["Optical spectrum by independent particles, in the DFT code with r²SCAN and spin–orbit coupling, on the structure that r²SCAN+rVV10 relaxed, without excitons, local fields or phonons. Each transition is smeared by 0.1 eV, which limits how well an onset is placed."], "caution": "Some of these results are doubtful; see the notes after them.", "structure": {"cell": {"a": 6.307, "c": 12.569}, "sites": [["In", "8d", 0.2728, 0.25, 0.125], ["Sb", "4a", 0, 0, 0], ["As", "4b", 0, 0, 0.5]], "relaxed_in": "r²SCAN+rVV10", "starting_structure": "a calculated one from the Alexandria database"}, "values": {"refractive_index_at_589_nm": null, "onset_of_direct_absorption_at_1_per_μm_eV": null}, "ground_state": {"method": "r²SCAN+rVV10", "program": "dft", "energy_above_hull_meV_per_atom": 9, "magnetic_order": "none"}, "notes_on_the_results": {"notes": ["Since the spectrum couldn't be moved to HSE06's gap, none of the figures in these notes is given as a value.", "The coupling has inverted r²SCAN's bands, as their symmetry shows, so the gap has closed and opened again. A shift would move such a gap the wrong way. So the spectrum isn't moved to HSE06's gap. r²SCAN's least direct gap is 0.03 eV with the coupling and 0.08 without, and its band gap 0.01 and 0.08.", "Averaged over polarisations, absorption reaches 1 per μm (10⁴ cm⁻¹) at 0.08 eV, which is 0.07 eV above the band gap of 0.01 eV, and 10 per μm at 1.56 eV. At 589 nm (2.10 eV) it is 34 per μm.", "Some polarisation reaches 1 per μm at 0.06 eV, and at 0.34 eV all of them do, a spread of 0.29 eV. By axis, it is first reached at 0.34 eV across c and 0.06 eV along c. In between, the strongest absorption falls back to 0.66 per μm, at 0.27 eV.", "Up to 7 eV, the mean ε₂ has peaks of 12 at 2.2 eV and 22 at 4.0 eV.", "With the ions held, the mean permittivity is 30.65 in the static limit, for a long-wave index of 5.54 and a birefringence of 2.217. At 589 nm the mean refractive index is 3.99 (4.07 across c and 3.84 along c), with a birefringence of 0.231. That photon's energy lies above the direct gap, so the index there is the real part of a complex one, and can change fast with the wavelength. The mean index doesn't rise from 656 nm to 486, where it is 4.26 and 3.31, so it has no Abbe number.", "Sunlight (AM1.5G) offers 69.0 mA/cm² above the band gap of 0.01 eV, of which a film 500 nm thick on a mirror, with no reflection at its front, absorbs 65.3. With only the radiative loss of a perfect absorber with that gap, the film's efficiency would be 0.0%.", "Without the coupling, by the same functional and shift, absorption would reach 1 per μm at 0.08 eV, which is at its band gap of 0.08 eV; at 589 nm the absorption would be 39 per μm and the index 3.98; the film's efficiency would be 0.1%.", "With the coupling the unshifted direct gap is under 0.15 eV. In this sum one k-point at so narrow a gap stands for its whole cell of the mesh, or is missed, so the absorption near the edge and the permittivity can be out several times over.", "The remaining notes are on the crystal's structure and ground state.", "In r²SCAN+rVV10, a gap as narrow as this crystal's is often half the real one, or less."], "on_the_method": {"known_error": "Our tests don't cover a spectrum that fails its checks."}}, "run_times": {"this_property": ["r²SCAN single point, 2 runs (8 atoms): 7 s (36 k-points) and 17 s (392 k-points) on 4 vCPUs (AMD EPYC).", "r²SCAN single point with band energies (8 atoms, 200 k-points, bands at 100 k-points): 13 s on 16 vCPUs (AMD EPYC).", "r²SCAN single point with band energies, 2 runs (8 atoms, 200 k-points): 13 s (bands at 4 k-points) and 13 s (bands at 3 k-points) on 4 vCPUs (AMD EPYC).", "HSE06 single point (8 atoms, 75 k-points): 19 s on 16 vCPUs (AMD EPYC).", "HSE06 single point with band energies, 2 runs (8 atoms, 75 k-points, bands at 3 k-points): 27 to 43 s each on 16 vCPUs (AMD EPYC).", "r²SCAN+SOC single point with band energies (8 atoms, 147 k-points, with a search for the band edges over many further k-points): 38 s on 16 vCPUs (AMD EPYC).", "r²SCAN+SOC ground state and band symmetries (8 atoms, 6×6×6 k-mesh): 50 s on 16 vCPUs (AMD EPYC).", "r²SCAN+SOC single point with independent-particle optics (8 atoms, 245 k-points, 6,615-point k-mesh for the optics, 88 empty bands): 17 min on 32 vCPUs (AMD EPYC).", "r²SCAN single point with independent-particle optics (8 atoms, 245 k-points, 6,615-point k-mesh for the optics, 44 empty bands): 3.0 min on 16 vCPUs (AMD EPYC).", "r²SCAN single point with independent-particle optics (8 atoms, 245 k-points, 44 empty bands): 6.8 min on 4 vCPUs (AMD EPYC).", "Together these used 11 vCPU-hours."]}}